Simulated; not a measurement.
{"material": "amorphous Sb₃₅In₁₇Se₄₈", "family": "infrared chalcogenide glasses", "design": {"base": "Se", "second": "In", "second_percent": 17, "third": "Sb", "third_percent": 35, "fourth": null, "fourth_percent": 0}, "nominal_atomic_percent": {"In": 17.0, "Sb": 35.0, "Se": 48.0}, "method": "One cell of this glass, which learned potentials quenched from the melt and DFT then relaxed. One cell's values scatter about the glass's. The melts were cooled under a load, which was chosen to bring six trial glasses near their measured densities. So fast a quench leaves more disorder than a real glass has, and the composition may really crystallise or unmix. VASP then calculated the cells in r²SCAN+rVV10 at one k-point, without spin. A cell counts as relaxed if no force is over 0.15 eV/Å. A learned potential proposes how the ions follow a strain or a field, and directions in which it slides are pinned. That can leave one cell's modulus a fifth too high. The moduli are Voigt's averages, an upper bound. Neighbours are counted within 0.4 Å of the sum of their covalent radii but not across four-membered rings, and their means are over the atoms. The mean bond length averages each kind of bond's median. The formation energy is from the elements' crystals and molecules, whose runs had their own cutoff and k-meshes, with no correction. The electrons' responses are plain r²SCAN's. The spectrum is of independent electrons on a finer mesh, with the empty bands raised by HSE06's shift. Tauc's line is fitted where α is 100,000 to 400,000 per cm. The index is at 1550 nm, from that spectrum alone. The index leaves out the defects' absorption, below the Tauc gap or under 0.25 eV in r²SCAN. A nearly gapless cell's index can be a fifth from the others'.", "check_against_measurements": {"summary": "Against measurements on chalcogenide films and glasses, this method's mean error, and its root-mean-square error in a change, were: density 3% low and 4% (32 cases, and 1 with no value); Young's modulus 14% low and 20% (32 cases); index 7% high and 11% (18 cases); dielectric constant κ 4% high and 24% (8 cases, and 2 with no value); Tauc gap 22% low and 29% (27 cases). Over amorphous materials of all sorts, they were 1% high and 2% for 50 bond lengths, and 1% high and 13% for 53 coordination numbers. Between like materials the Tauc gap did no better than predicting no change. There were too few cases to judge dielectric constant κ. No formation energy or thermal conductivity was compared.", "properties": {"density": {"bar": "met", "least_change_taken_as_resolved": "10%"}, "Young's modulus": {"bar": "missed, with an error in a change of 20%, against a bar of 13% and 44% for predicting no change", "least_change_taken_as_resolved": "22%"}, "refractive index": {"bar": "missed, with an error in a change of 11%, against a bar of 3.5% and 22% for predicting no change", "least_change_taken_as_resolved": "13%"}, "mean bond length": {"bar": "missed, with an error in a change of 2.7% among films, against a bar of 2% and 22% for predicting no change", "least_change_taken_as_resolved": "4%"}, "mean coordination number": {"bar": "missed, with an error in a change of 13% (15% among films), against a bar of 10% and 69% for predicting no change", "least_change_taken_as_resolved": "17%"}}, "failed": {"Tauc gap, between like materials": "an error in a change of 29%, against a bar of 9% and 24% for predicting no change"}}, "atoms_in_the_cell": {"In": 17, "Sb": 35, "Se": 48}, "density_g_per_cm3": 5.577, "youngs_modulus_gpa": 26.331, "mean_coordination": 3.1, "mean_bond_length_angstrom": 2.714, "formation_energy_ev_per_atom": -0.267, "bulk_modulus_gpa": 22.359, "shear_modulus_gpa": 10.098, "failures": [], "structure_from_the_learned_potential": {"cubic_cell_side_angstrom": 14.168, "positions_angstrom": {"In": [[7.755, 12.902, 11.547], [7.643, 12.513, 7.735], [13.886, 7.263, 12.589], [0.67, 13.34, 2.907], [4.604, 8.264, 5.279], [2.503, 1.807, 0.518], [12.012, 10.001, 3.343], [1.883, 10.967, 6.257], [6.133, 0.959, 1.705], [9.833, 13.363, 3.15], [0.744, 3.422, 8.879], [5.639, 1.892, 12.328], [8.043, 3.934, 2.454], [12.597, 6.84, 5.108], [1.158, 9.158, 2.687], [10.093, 10.517, 9.35], [10.745, 1.577, 1.825]], "Sb": [[0.382, 9.051, 9.323], [7.593, 10.489, 0.293], [3.566, 7.836, 11.422], [4.429, 10.776, 8.935], [11.175, 13.514, 6.594], [7.496, 8.042, 10.907], [13.737, 2.646, 4.521], [0.675, 3.454, 13.32], [8.653, 5.874, 6.514], [5.16, 4.916, 3.811], [3.93, 11.847, 14.08], [5.65, 11.037, 2.492], [8.988, 6.02, 9.444], [11.292, 5.725, 1.866], [9.027, 8.852, 6.147], [7.479, 6.307, 13.227], [11.726, 11.665, 13.701], [6.767, 2.275, 8.94], [13.187, 0.793, 12.15], [1.924, 13.745, 12.878], [1.271, 5.954, 0.383], [2.1, 3.653, 3.642], [9.454, 10.677, 12.058], [0.977, 13.04, 9.445], [9.343, 3.206, 8.079], [9.93, 4.827, 12.374], [5.368, 6.438, 9.662], [9.289, 1.47, 5.741], [2.511, 3.728, 11.116], [11.545, 2.012, 9.927], [3.96, 5.928, 13.494], [2.592, 5.142, 6.14], [3.344, 1.424, 4.996], [4.533, 8.242, 1.03], [11.756, 6.655, 9.211]], "Se": [[8.022, 1.453, 11.162], [6.076, 13.61, 13.564], [0.268, 5.395, 7.178], [13.986, 8.994, 5.067], [2.405, 9.512, 0.259], [6.536, 9.844, 4.684], [0.957, 0.378, 5.386], [10.414, 8.002, 3.944], [11.612, 3.818, 0.067], [2.332, 11.276, 3.735], [13.488, 1.596, 2.151], [3.577, 1.349, 10.849], [13.529, 5.365, 3.152], [11.355, 5.351, 6.824], [5.711, 5.991, 6.164], [13.356, 1.363, 8.182], [6.923, 13.233, 3.301], [10.069, 11.197, 1.584], [3.137, 7.376, 3.233], [8.337, 2.201, 0.594], [10.363, 3.905, 3.583], [4.911, 2.991, 0.441], [3.322, 0.21, 2.408], [11.207, 7.08, 12.221], [11.037, 0.079, 13.49], [13.256, 9.565, 11.49], [6.987, 0.543, 6.596], [6.426, 2.66, 4.123], [9.945, 13.195, 8.938], [13.919, 11.608, 7.656], [2.964, 8.75, 7.221], [2.177, 10.795, 10.481], [11.296, 9.122, 7.543], [9.446, 11.896, 5.462], [3.652, 12.61, 7.299], [12.627, 4.313, 10.428], [6.931, 6.251, 2.506], [5.827, 12.994, 9.777], [6.339, 4.35, 10.952], [12.517, 12.478, 3.943], [1.391, 6.743, 10.381], [12.92, 12.751, 10.81], [7.562, 9.973, 8.336], [3.174, 2.969, 7.433], [13.14, 8.921, 1.269], [0.459, 12.391, 0.456], [8.609, 8.133, 0.632], [5.482, 10.022, 12.79]]}}, "structure_relaxed_by_dft": {"cubic_cell_side_angstrom": 14.388, "positions_angstrom": {"In": [[7.722, 13.195, 11.731], [7.374, 12.822, 8.095], [14.207, 7.49, 12.913], [0.576, 13.518, 2.989], [4.73, 8.381, 5.27], [2.632, 1.783, 0.505], [12.328, 10.084, 3.346], [1.884, 11.046, 6.3], [6.217, 0.963, 1.755], [10.297, 13.442, 3.039], [0.971, 3.59, 9.022], [5.636, 1.792, 12.485], [8.266, 3.77, 2.601], [12.809, 6.997, 5.364], [1.236, 9.295, 2.673], [10.157, 10.902, 9.547], [10.982, 1.519, 1.812]], "Sb": [[0.42, 9.317, 9.545], [7.628, 10.829, 0.39], [3.714, 7.952, 11.556], [4.398, 10.88, 9.071], [10.908, 13.7, 6.642], [7.778, 7.985, 11.002], [14.055, 2.713, 4.527], [0.76, 3.453, 13.519], [8.978, 5.831, 6.843], [5.288, 5.098, 3.44], [3.99, 11.975, 0.033], [5.853, 11.318, 2.752], [9.207, 5.834, 9.75], [11.333, 5.607, 2.302], [9.349, 9.294, 6.37], [7.643, 6.534, 13.554], [11.722, 11.89, 13.739], [6.525, 2.419, 9.033], [13.422, 0.746, 12.373], [2.034, 13.797, 13.201], [1.355, 5.955, 0.385], [2.203, 3.644, 3.602], [9.402, 10.943, 12.226], [0.942, 13.396, 9.416], [9.16, 3.081, 7.889], [10.114, 4.97, 12.802], [5.502, 6.541, 9.77], [8.847, 1.287, 5.637], [2.606, 3.829, 11.353], [12.007, 2.125, 10.165], [4.034, 6.083, 13.699], [2.548, 5.325, 6.114], [3.388, 1.386, 4.941], [4.595, 8.491, 0.965], [11.929, 6.69, 9.636]], "Se": [[7.96, 1.525, 11.169], [6.102, 13.834, 13.808], [0.343, 5.63, 7.448], [14.306, 9.099, 5.141], [2.417, 9.668, 0.158], [6.874, 9.564, 4.408], [1.006, 0.365, 5.393], [10.664, 8.232, 4.175], [11.799, 4.049, 0.274], [2.288, 11.473, 3.744], [13.735, 1.61, 2.175], [3.539, 1.428, 10.987], [13.704, 5.482, 3.347], [11.559, 5.41, 7.034], [5.626, 5.948, 5.871], [13.819, 1.479, 8.388], [7.383, 13.464, 3.204], [10.355, 11.234, 1.552], [3.212, 7.553, 3.207], [8.55, 2.122, 0.653], [10.567, 3.571, 3.833], [5.068, 2.988, 0.364], [3.507, 0.178, 2.479], [11.448, 7.187, 12.418], [11.131, 0.119, 13.569], [13.483, 9.743, 11.717], [6.617, 0.374, 6.615], [6.312, 2.716, 4.073], [9.82, 13.555, 9.013], [14.172, 11.867, 7.694], [3.095, 8.857, 7.26], [2.191, 11.039, 10.601], [11.514, 9.457, 7.861], [9.327, 11.966, 5.497], [3.749, 12.654, 7.328], [13.038, 4.442, 10.721], [7.495, 6.223, 2.562], [5.633, 13.173, 10.111], [6.309, 4.364, 10.978], [12.727, 12.54, 4.153], [1.452, 7.027, 10.605], [13.137, 13.047, 10.819], [7.658, 10.266, 8.462], [3.238, 3.224, 7.474], [13.439, 8.88, 1.324], [0.395, 12.656, 0.503], [8.784, 8.472, 0.519], [5.592, 10.253, 13.062]]}}, "run_times": ["melt and quench on a learned NEP in LAMMPS, and an anneal on PET-MAD-S 1.6, 6 runs (100 atoms): 1,117 to 1,815 s each on 4 vCPUs (AMD EPYC).", "r²SCAN+rVV10 relaxation in VASP, 5 runs (100 atoms): 580 to 1,301 s each on 16 vCPUs (AMD EPYC, Intel Xeon).", "r²SCAN response to a field in VASP, 4 runs (100 atoms): 2,221 to 3,414 s each on 16 vCPUs (AMD EPYC).", "r²SCAN+rVV10 force constants in VASP, 4 runs (100 atoms): 540 to 851 s each on 16 vCPUs (AMD EPYC, Intel Xeon).", "r²SCAN+rVV10 elastic constants in VASP, 5 runs (100 atoms): 546 to 1,271 s each on 16 vCPUs (AMD EPYC, Intel Xeon).", "HSE06 levels in VASP, 4 runs (100 atoms): 165 to 295 s each on 16 vCPUs (AMD EPYC, Intel Xeon).", "r²SCAN optical spectrum in VASP, 4 runs (100 atoms): 339 to 803 s each on 16 vCPUs (AMD EPYC, Intel Xeon)."]}